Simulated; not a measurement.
{"formula": "BaCa3Pt", "space_group": "Pmn2_1", "property": "plasma frequency and Fermi velocity", "method": {"name": "r²SCAN+rVV10", "program": "The DFT code and BoltzTraP2 26.3.1", "known_error": "In our tests on 28 metals, its plasma frequencies missed the measured ones by 13% in the median and were mostly too high, most of all in the magnets Fe and FeSn, at 1.7 and 2.6 times the measured."}, "notes": ["BoltzTraP2 interpolated the bands from 1620 irreducible k-points. The sums over the Fermi surface are at 300 K, without spin–orbit coupling. The plasma frequency is Drude's, unscreened. All electrons are taken to have one mean free path λ, which isn't calculated. Correlations that make electrons heavier are left out."], "structure": {"cell": {"a": 8.151, "b": 7.145, "c": 6.767}, "sites": [["Ba", "2a", 0, 0.16, 0], ["Ca", "2a", 0, 0.8201, 0.4905], ["Ca", "4b", 0.2479, 0.3468, 0.4912], ["Pt", "2a", 0, 0.5112, 0.2453]], "relaxed_in": "r²SCAN+rVV10", "starting_structure": "a calculated one from the Alexandria database"}, "values": {"plasma_frequency_eV": 1.74, "rms_fermi_velocity_1e5_m_per_s": 2.78, "resistivity_times_mean_free_path_1e-16_ohm_m2": 49.0, "lowest_plasma_frequency_eV": 1.5, "highest_plasma_frequency_eV": 1.9, "resistivity_times_mean_free_path_along_best_axis_1e-16_ohm_m2": 41.8, "resistivity_times_mean_free_path_along_worst_axis_1e-16_ohm_m2": 61.5}, "ground_state": {"method": "r²SCAN+rVV10", "program": "dft", "energy_above_hull_meV_per_atom": 40, "magnetic_order": "none"}, "notes_on_the_results": {"notes": ["The plasma frequency is 1.90 eV along c, 1.78 along a and 1.50 along b, with a root mean square of 1.74. On their own k-mesh, these sums have 0.59 states per eV and atom at the Fermi level.", "The resistivity times λ is 41.8 × 10⁻¹⁶ Ω m² along c, 47.5 along a and 61.5 along b, with a harmonic mean of 49.0."]}, "run_times": {"this_property": ["r²SCAN+rVV10 single point with band energies, 9 runs (10 atoms, 120 k-points): from 19 s (bands at 45 k-points) to 2.2 min (bands at 1,620 k-points) on 16 vCPUs (Intel Xeon), summing to 8.7 min.", "BoltzTraP2, band interpolation and Boltzmann transport, 5 runs (10 atoms, 6 bands): from 2 s (45 irreducible k-points) to 17 s (1,620 irreducible k-points) on 4 vCPUs (AMD EPYC), summing to 27 s.", "Together these used 2.4 vCPU-hours."]}}